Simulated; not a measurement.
{"formula": "ZnTe", "space_group": "P4_2/mnm", "property": "phonon spectrum", "method": {"name": "harmonic phonons by finite displacements in r²SCAN+rVV10", "program": "Our DFT code for the forces and phonopy 4.13 for the interpolation, with our own scripts for the force constants and sums", "known_error": "In our tests of r²SCAN, 11 of 136 crystals with a measured structure had an imaginary mode, and in 7 crystals whose lowest mode was at 20i to 73i cm⁻¹, VASP's lay within 9 cm⁻¹ of it."}, "notes": ["The force constants are from frozen waves at 7 distinct wavevectors, on a superlattice that is at least 17 Å across.", "The LO–TO splitting is from Born charges and ε∞ found by perturbation theory in our DFT code with r²SCAN.", "The optical frequencies at Γ are without the shift of the longitudinal modes.", "The zone's boundary is listed only where a wave doubles the cell.", "The dispersion's lines are in the reciprocal axes of the conventional cell, and run from Γ up to the wave that doubles the primitive cell. A point with * is interpolated, which is least sure for the lowest branches, and can make a real mode imaginary. At ζ = 0 the longitudinal modes have their shift for that direction.", "A negative frequency is an imaginary one.", "The values leave out spin–orbit coupling.", "The remaining notes are on the crystal's structure and ground state.", "The gap in r²SCAN+rVV10 is typically 20 to 30% too narrow, by our tests.", "With spin–orbit coupling a gap in r²SCAN+rVV10 is usually too narrow, so it needn't be nearer the real one than the gap without."], "caution": "Some of these results are doubtful; see the notes after them.", "structure": {"cell": {"a": 7.39, "c": 4.333}, "sites": [["Zn", "4f", 0.1718, 0.1718, 0], ["Te", "4g", 0.1888, 0.8112, 0]], "relaxed_in": "r²SCAN+rVV10", "starting_structure": "a calculated one from the Alexandria database"}, "values": {"has_imaginary_modes": null, "highest_frequency_cm-1": 221, "optical_frequencies_at_gamma_cm-1": [-7, 38, 38, 57, 58, 74, 108, 108, 139, 149, 156, 167, 167, 178, 178, 183, 187, 189, 189, 195, 198], "highest_longitudinal_frequency_at_gamma_cm-1": 221, "frequencies_at_zone_boundary_cm-1": {"X": [33, 33, 33, 33, 53, 53, 57, 57, 75, 75, 126, 126, 145, 145, 165, 165, 187, 187, 193, 193, 195, 195, 196, 196], "A": [34, 34, 44, 44, 50, 50, 60, 60, 131, 131, 144, 144, 145, 145, 170, 170, 179, 179, 180, 180, 187, 187, 195, 195], "R": [39, 39, 49, 49, 61, 61, 71, 71, 126, 126, 128, 128, 145, 145, 161, 161, 179, 179, 184, 184, 191, 191, 194, 194], "M": [46, 46, 47, 47, 50, 50, 53, 53, 90, 90, 112, 112, 142, 142, 164, 164, 188, 188, 189, 189, 190, 190, 210, 210], "Z": [53, 53, 57, 57, 66, 66, 77, 77, 119, 119, 120, 120, 142, 142, 152, 152, 178, 178, 185, 185, 190, 190, 200, 200]}, "dispersion_cm-1": {"(ζ, 0, 0)": {"ζ = 0": [-7, 0, 0, 0, 38, 38, 57, 58, 74, 108, 109, 139, 149, 156, 167, 168, 178, 183, 187, 189, 189, 195, 198, 204], "ζ = 1/8*": [9, 10, 12, 21, 38, 40, 57, 58, 73, 106, 110, 140, 148, 152, 167, 168, 180, 185, 187, 189, 189, 196, 198, 203], "ζ = 1/4*": [17, 19, 26, 38, 40, 45, 56, 57, 69, 99, 114, 141, 142, 149, 166, 166, 186, 187, 188, 189, 190, 197, 197, 201], "ζ = 3/8*": [26, 27, 33, 36, 49, 55, 56, 57, 64, 88, 119, 134, 143, 147, 165, 165, 187, 187, 191, 191, 193, 195, 197, 198], "ζ = 1/2": [33, 33, 33, 33, 53, 53, 57, 57, 75, 75, 126, 126, 145, 145, 165, 165, 187, 187, 193, 193, 195, 195, 196, 196]}, "(ζ, ζ, 0)": {"ζ = 0": [-7, 0, 0, 0, 38, 38, 57, 58, 74, 108, 109, 139, 149, 156, 167, 168, 178, 183, 187, 189, 189, 195, 198, 204], "ζ = 1/8*": [13, 14, 21, 27, 39, 41, 57, 57, 71, 106, 109, 140, 148, 149, 167, 171, 179, 185, 187, 189, 189, 196, 198, 204], "ζ = 1/4*": [27, 28, 38, 42, 46, 53, 54, 57, 62, 100, 110, 136, 142, 145, 167, 170, 183, 187, 188, 188, 189, 196, 201, 206], "ζ = 3/8*": [39, 40, 45, 49, 49, 51, 53, 54, 76, 93, 111, 122, 142, 143, 165, 167, 187, 187, 188, 189, 190, 193, 207, 209], "ζ = 1/2": [46, 46, 47, 47, 50, 50, 53, 53, 90, 90, 112, 112, 142, 142, 164, 164, 188, 188, 189, 189, 190, 190, 210, 210]}, "(0, 0, ζ)": {"ζ = 0": [-7, 0, 0, 0, 38, 38, 57, 58, 74, 108, 108, 139, 149, 156, 167, 167, 178, 178, 183, 187, 189, 189, 195, 221], "ζ = 1/8*": [13, 18, 18, 39, 50, 50, 60, 64, 75, 106, 106, 139, 149, 152, 165, 165, 177, 177, 179, 191, 191, 191, 194, 219], "ζ = 1/4*": [29, 35, 35, 64, 64, 64, 72, 73, 76, 107, 107, 139, 144, 147, 159, 159, 177, 177, 177, 190, 190, 193, 196, 213], "ζ = 3/8*": [45, 48, 48, 63, 66, 66, 75, 78, 100, 115, 115, 134, 140, 144, 154, 154, 178, 178, 182, 187, 187, 193, 199, 205], "ζ = 1/2": [53, 53, 57, 57, 66, 66, 77, 77, 119, 119, 120, 120, 142, 142, 152, 152, 178, 178, 185, 185, 190, 190, 200, 200]}}, "density_of_states": {"bin_width_cm-1": 20, "percent_of_modes": [1, 7, 17, 10, 2, 5, 7, 10, 13, 24, 4], "percent_imaginary": "<0.1"}, "mean_frequency_cm-1": null, "zero_point_energy_meV_per_atom": null, "vibrational_entropy_J_per_K_mol_atoms": null, "isochoric_heat_capacity_J_per_K_mol_atoms": null}, "measured": ["Measured on ZnTe (F-43m): highest zone-centre phonon 176.8 cm⁻¹ (inelastic neutron scattering at room temperature).", "Measured on ZnTe (ZnS structure, F-43m): zone-centre LO phonon 206 cm⁻¹ (infrared reflectivity oscillator fit).", "Measured on ZnTe (phase not stated): zone-centre LO phonon 210 cm⁻¹ (20 K, fluorescence and absorption).", "Measured on ZnTe (F-43m): zone-centre LO phonon 25.5 meV (300 K)."], "ground_state": {"method": "r²SCAN+rVV10", "program": "our DFT code", "energy_above_hull_meV_per_atom": 67, "magnetic_order": "none"}, "notes_on_the_results": {"notes": ["It isn't settled whether any mode is imaginary. The lowest calculated mode is 7i cm⁻¹ at Γ. That mode's stiffness is within the calculation's noise of zero. It has 68% of its kinetic energy on Te and 32% on Zn, and moves the atoms mostly perpendicular to c.", "The sums over the modes don't count as values, since they need every mode to be real, which is in doubt. With every imaginary mode taken as a real one of the same size, the sums over the zone give a mean frequency of 125 cm⁻¹, a zero-point energy of 23.2 meV per atom, and at 298 K an entropy of 41.9 and a heat capacity of 24.0 J/(K·mol of atoms).", "The remaining notes are on the crystal's structure and ground state.", "The crystal lies 67 meV per atom above another structure of this formula, a measured one (COD 1540181) in space group F-43m."]}, "run_times": {"this_property": ["Our DFT code, r²SCAN+rVV10 single point (8 atoms, 128 k-points): 18 s on 4 vCPUs (Intel Xeon).", "Our DFT code, r²SCAN+rVV10 single point, 24 runs: from 17 s (8 atoms, 128 k-points) to 81 s (32 atoms, 32 k-points) on 16 vCPUs, summing to 13 min.", "Our DFT code, r²SCAN DFPT permittivity and Born charges with their ground state (8 atoms, 72 k-points, 360-point k-mesh for the density and further k-points of its own for the field's response): 49 s on 16 vCPUs (Intel Xeon).", "phonopy, phonon spectrum and thermal properties from given force constants (8 atoms): 2 s on 4 vCPUs (AMD EPYC).", "phonopy, phonon density of states from given force constants (8 atoms): 1 s on 4 vCPUs (AMD EPYC).", "phonopy, phonon dispersion from given force constants (8 atoms): 1 s on 4 vCPUs (AMD EPYC).", "Together these used 3.8 vCPU-hours."]}}